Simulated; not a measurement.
{"formula": "AgNbWO6", "space_group": "P-31c", "property": "refractive index and optical absorption", "method": {"name": "r²SCAN by independent particles, moved to HSE06's gap, without excitons, local fields, phonons or spin–orbit coupling", "program": "dft", "known_error": "In our tests on 54 crystals with direct gaps over 1.2 eV, it missed the refractive index measured below the gap by 3% on average, while Abbe numbers were about a quarter too high, and absorption near the edge was often only half the measured."}, "notes": ["If p, d or f levels of W form a band edge, spin–orbit coupling mixes them, which can brighten a weak or forbidden transition, though not one that parity forbids, and can shrink the spread between polarisations.", "The onsets share the error of HSE06's gap. In our tests on 25 oxides of early transition metals to which it gave 2 to 4 eV, HSE06 missed the measured gap, mostly an edge of absorption, by 0.4 eV on average, and was usually too wide.", "The remaining notes are on the crystal's structure and ground state.", "r²SCAN puts Cu's and Ag's filled d levels too high, so such a compound's gap is typically 0.8 to 1.5 eV too narrow, and can close.", "With spin–orbit coupling a gap in r²SCAN is usually too narrow, so it needn't be nearer the real one than the gap without."], "caution": "Some of these results are doubtful; see the notes after them.", "values": {"refractive_index_at_long_wavelengths": 2.34, "electronic_permittivity": 5.5, "refractive_index_at_589_nm": 2.49, "refractive_index_at_589_nm_by_polarisation": {"across c": 2.52, "along c": 2.42}, "birefringence_at_long_wavelengths": 0.116, "birefringence_at_589_nm": 0.105, "abbe_number": 11, "onset_of_direct_absorption_at_1_per_μm_eV": 3.05, "onset_above_band_gap_eV": 0.17, "onset_of_direct_absorption_at_10_per_μm_eV": 3.38, "direct_absorption_at_589_nm_per_μm": 0, "efficiency_of_an_ideal_solar_cell_0.5_μm_thick_by_direct_absorption_percent": 3.8}, "structure": {"cell": {"a": 5.236, "c": 9.983}, "sites": [["Ag", "2b", 0, 0, 0], ["Nb", "2c", "1/3", "2/3", 0.25], ["W", "2d", "2/3", "1/3", 0.25], ["O", "12i", 0.0094, 0.3857, 0.6424]], "relaxed_in": "r²SCAN", "starting_structure": "a calculated one from the Alexandria database"}, "ground_state": {"method": "r²SCAN", "program": "dft", "energy_above_hull_meV_per_atom": 64, "magnetic_order": "none"}, "notes_on_the_results": {"notes": ["Every transition is moved up by 1.04 eV, which makes the least direct gap 3.02 eV, as in HSE06. The band gap in HSE06 is 2.88 eV, and without phonons nothing is absorbed between the two.", "The transition across r²SCAN's least direct gap, at M, is forbidden or nearly so: its Kane energy 2|p|²/m is under 0.01 eV. The first transition at that point whose mean Kane energy is 1 eV or more lies 2.61 eV higher.", "Some polarisation reaches 1 per μm at 3.03 eV, and at 3.13 eV all of them do, a spread of 0.10 eV. By axis, it is first reached at 3.13 eV across c and 3.03 eV along c.", "Up to 10 eV, the mean ε₂, smoothed by 0.1 eV, has 5 peaks, of which the lowest in energy and the most prominent are 6.1 at 3.7 eV, 4.4 at 4.7 eV, 6.9 at 5.7 eV and 4.3 at 9.2 eV.", "Sunlight (AM1.5G) offers 2.5 mA/cm² above the band gap of 2.88 eV, of which a film 500 nm thick on a mirror, with no reflection at its front, absorbs 1.6 by direct transitions. With only the radiative loss of a perfect absorber with that gap, a film's efficiency would be 3.8%.", "Spin–orbit coupling, which is left out, narrows the least direct gap by 0.06 eV, and may move the onsets by as much."]}, "run_times": {"this_property": ["HSE06 single point with band energies (18 atoms, 48 k-points, bands at 4 k-points): 28 s on 16 vCPUs (AMD EPYC).", "r²SCAN single point with independent-particle optics (18 atoms, 75 k-points, 155 bands, k·p interpolation between the k-points): 58 s on 4 vCPUs (AMD EPYC).", "r²SCAN single point with independent-particle optics (18 atoms, 75 k-points, 1 k-point for the optics, 46 empty bands): 14 s on 4 vCPUs (AMD EPYC).", "Together these used 12 vCPU-minutes."]}}